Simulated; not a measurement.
{"conductor": "RhAl (CsCl type)", "boundary": "Σ21 (541)[-111] symmetric tilt boundary", "disorientation_deg": 21.8, "series": ["The resistance of grain boundaries in RhAl (CsCl type): symmetric tilt about [-111]", "The resistance of the Σ21 (541)[-111] symmetric tilt boundary in cubic conductors"], "method": "Landauer transmission at zero bias between two semi-infinite perfect crystals, from plane-wave PAW DFT in our DFT code, in r²SCAN, PBEsol and LAK (the meta-GGA of Lebeda, Aschebrock and Kümmel), all on one structure. The junction's potential comes from a slab of 212 atoms, with about 15 Å or more of each crystal, k-points that span 57 Å or more, Fermi–Dirac occupations at 300 K and no search for lower electronic states. Each crystal's potential comes from a bulk run of its own. The plane waves fade out smoothly around 450 eV in r²SCAN, 360 eV in PBEsol and 570 eV in LAK. The conductance per area, G, is averaged over the electrons' energies at 300 K, with the atoms at rest, and is summed over 1,116 inequivalent k-points in r²SCAN, which the program refined. With G₁ and G₂ the perfect crystals' ballistic conductances, the specific resistance is 1/G − (1/G₁ + 1/G₂)/2, a formula that takes the arriving electrons' directions to be randomised. 1 fΩ m² is 10⁻¹⁵ Ω m². In r²SCAN, PBEsol and LAK we left out the program's second self-consistent run, at 300 K and on refined k-points.", "structure_found_by": "The clean boundary is flat, ordered and at 0 K. 815 trials on interatomic potentials, ranked by the learned potential PET-MAD, proposed its forms, at the crystal's own composition. r²SCAN relaxed the best in a periodic bicrystal, whose boundaries are about 12 Å apart, and this is the lowest that ended soundly, or the simplest that ties with it. It was then set between two perfect crystals at r²SCAN's lattice, which were held at the offset of that bicrystal's grains, and r²SCAN relaxed the 19 Å between them again, in a slab with about 7 Å or more of each.", "tests": "On 15 ordered grain boundaries in 11 conductors, 25 Å of each crystal in the slab changed the resistance by at most 0.5%. Relaxing a region about 10 Å thicker around each of those boundaries changed its resistance by at most 2%. As a second code, SIESTA with TBtrans repeated 200 of our smaller ordered boundaries in PBEsol, on the same structures and by the same formula. Of those, 95 had a guest, and 183 were drawn at random. It gave no result on 2 more. Our DFT code's whole resistance differed from SIESTA's by a median 1.3%, and by at most 20%.", "lab_check": "We found no usable measurement of the resistance of a boundary or fault in such a compound. On elemental metals' clean boundaries this method missed its lab check, as in earlier studies, since real polycrystals resisted up to several times as much.", "results": {"r²SCAN": {"specific_resistance_fOhm_m2": 3.74, "conductance_per_fOhm_m2": 0.1633, "perfect_crystal's_ballistic_conductance_per_fOhm_m2": 0.419, "percent_of_channels_reflected": 61.0, "program's_estimate_of_the_k_sum's_error_in_the_conductance_percent": 0.7}, "PBEsol": {"specific_resistance_fOhm_m2": 3.63, "conductance_per_fOhm_m2": 0.1676, "perfect_crystal's_ballistic_conductance_per_fOhm_m2": 0.428, "percent_of_channels_reflected": 60.8, "program's_estimate_of_the_k_sum's_error_in_the_conductance_percent": 0.7}, "LAK": {"specific_resistance_fOhm_m2": 3.99, "conductance_per_fOhm_m2": 0.1547, "perfect_crystal's_ballistic_conductance_per_fOhm_m2": 0.405, "percent_of_channels_reflected": 61.8, "program's_estimate_of_the_k_sum's_error_in_the_conductance_percent": 0.7}}, "range_across_methods_as_percent_of_their_mean": 9.6, "resistivity_that_one_such_boundary_across_a_line_every_10_nm_would_add_uOhm_cm": {"r²SCAN": 37.4, "PBEsol": 36.3, "LAK": 39.9}, "copper_calculated_likewise": {"boundary": "Σ5 (210)[001] symmetric tilt boundary", "specific_resistance_fOhm_m2": {"r²SCAN": 0.142, "PBEsol": 0.14, "LAK": 0.146}, "this_boundary's_over_that": {"r²SCAN": 26, "PBEsol": 26, "LAK": 27}}, "the_boundary": {"about": "In r²SCAN, for the clean boundary in the periodic bicrystal. A bond joins unlike atoms within 3.22 Å. An atom is disturbed if its neighbours lie, as a root mean square, over a tenth of the shortest bond from their places in either grain.", "lattice_constants_A": [2.979, 2.979, 2.979], "energy_J_m2": 1.472, "excess_volume_A3_per_A2": 0.34, "repeat's_area_A2": 57.5, "the_boundary's_plane_is": "no mirror or glide plane", "disturbed_atoms_per_nm2": 38.3, "net_bonds_missing_per_nm2": 15.7, "shortest_distances_A": {"bicrystal": {"Al–Al": 2.69, "Al–Rh": 2.39, "Rh–Rh": 2.78}, "bulk": {"Al–Al": 2.98, "Al–Rh": 2.58, "Rh–Rh": 2.98}}}, "its_electrons": {"method": "r²SCAN", "percent_reflected_at_0.15_eV_below_the_Fermi_level_at_it_and_0.15_eV_above": [60, 61, 65], "least_and_most_Bader_charge_e": {"between_the_crystals": {"Al": [1.82, 2.16], "Rh": [-2.63, -1.81]}, "in_the_lower_crystal": {"Al": 2.15, "Rh": -2.15}}}, "structure": {"repeat_in_the_plane_A": [[5.159, 0.0, 0.0], [0.0, 11.1447, 0.0]], "lower_crystal": {"fills_the_heights_below_A": 2.932, "vectors_A": [[-5.159, 0.0, 0.0], [0.0, -11.1447, 0.0], [1.7197, 2.3881, 0.4596]], "atoms_A": [["Rh", 3.429, 10.575, 6.378], ["Al", 4.288, 11.371, 8.676]]}, "atoms_between_A": [["Al", 4.289, 5.006, 3.158], ["Rh", 1.71, 5.003, 3.163], ["Al", 0.848, 7.39, 3.616], ["Rh", 3.429, 7.39, 3.618], ["Al", 2.569, 9.782, 4.079], ["Rh", 5.148, 9.783, 4.079], ["Al", 4.283, 1.026, 4.544], ["Rh", 1.702, 1.026, 4.54], ["Al", 0.837, 3.412, 4.99], ["Rh", 3.42, 3.413, 4.991], ["Al", 2.569, 5.802, 5.478], ["Rh", 5.149, 5.799, 5.454], ["Al", 4.286, 8.184, 5.912], ["Rh", 1.712, 8.188, 5.898], ["Rh", 3.428, 10.585, 6.363], ["Al", 0.848, 10.587, 6.392], ["Al", 2.559, 1.833, 6.851], ["Rh", 5.129, 1.835, 6.835], ["Rh", 1.684, 4.191, 7.267], ["Al", 4.253, 4.181, 7.297], ["Rh", 3.437, 6.596, 7.744], ["Al", 0.853, 6.612, 7.79], ["Rh", -0.016, 8.981, 8.161], ["Al", 2.563, 8.988, 8.202], ["Rh", 1.69, 0.275, 8.631], ["Al", 4.295, 0.29, 8.695], ["Rh", 3.376, 2.604, 9.178], ["Al", 0.798, 2.556, 9.258], ["Al", 2.507, 4.954, 9.508], ["Rh", 5.126, 4.954, 9.505], ["Rh", 1.712, 7.428, 10.036], ["Al", 4.31, 7.573, 10.271], ["Rh", 3.389, 9.906, 10.369], ["Al", 0.856, 9.856, 10.376], ["Rh", 5.056, 0.978, 11.108], ["Al", 2.492, 0.853, 11.578], ["Rh", 1.659, 3.289, 11.546], ["Al", 4.236, 3.301, 11.56], ["Rh", 3.401, 5.673, 11.619], ["Al", 0.821, 5.71, 11.639], ["Rh", 5.121, 9.378, 12.538], ["Al", 2.526, 9.289, 12.55], ["Al", 4.289, 7.173, 13.302], ["Rh", 1.705, 7.081, 13.415], ["Al", 2.522, 4.592, 13.655], ["Rh", 5.12, 4.55, 13.669], ["Al", 0.789, 2.043, 13.695], ["Rh", 3.376, 2.146, 13.831], ["Al", 4.255, 10.89, 14.298], ["Rh", 1.693, 10.866, 14.467], ["Al", 2.635, 8.575, 15.143], ["Rh", 0.05, 8.55, 15.189], ["Al", 0.852, 6.145, 15.522], ["Rh", 3.449, 6.133, 15.533], ["Al", 4.258, 3.707, 15.854], ["Rh", 1.694, 3.729, 15.883], ["Al", 2.556, 1.354, 16.2], ["Rh", 5.121, 1.376, 16.256], ["Al", 0.884, 10.182, 16.819], ["Rh", 3.454, 10.169, 16.862], ["Al", 4.314, 7.741, 17.346], ["Rh", 1.749, 7.728, 17.39], ["Al", 2.572, 5.323, 17.751], ["Rh", -0.002, 5.326, 17.776], ["Al", 0.842, 2.939, 18.153], ["Rh", 3.425, 2.945, 18.174], ["Al", 4.311, 0.598, 18.625], ["Rh", 1.718, 0.596, 18.642], ["Al", 2.598, 9.349, 19.131], ["Rh", 0.016, 9.348, 19.147], ["Al", 0.866, 6.932, 19.608], ["Rh", 3.455, 6.935, 19.617], ["Al", 4.296, 4.538, 20.038], ["Rh", 1.723, 4.538, 20.043], ["Al", 2.583, 2.165, 20.493], ["Rh", 0.001, 2.165, 20.489], ["Al", 0.872, 10.931, 20.958], ["Rh", 3.447, 10.932, 20.955], ["Al", 4.312, 8.538, 21.43], ["Rh", 1.733, 8.537, 21.427]], "upper_crystal": {"fills_the_heights_above_A": 21.651, "vectors_A": [[5.159, 0.0, 0.0], [0.0, 11.1447, 0.0], [-1.7197, -2.3881, 0.4596]], "atoms_A": [["Rh", 1.73, 0.569, 18.663], ["Al", 0.871, -0.227, 20.961]]}}, "run_times": ["r²SCAN relaxation between two leads, in our DFT code (140 atoms): 149 s on 32 vCPUs (AMD EPYC).", "r²SCAN transmission in our DFT code (212 atoms): 4,856 s on 32 vCPUs (AMD EPYC).", "PBEsol transmission in our DFT code (212 atoms): 4,178 s on 32 vCPUs (AMD EPYC).", "LAK transmission in our DFT code, in which at least one calculation stopped for want of memory (212 atoms): 2,589 s on 32 vCPUs (Intel Xeon).", "LAK transmission in our DFT code (212 atoms): 473 s on one H100."]}